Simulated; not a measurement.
{"formula": "InV3O8", "space_group": "P1", "property": "infrared spectrum", "method": {"name": "r²SCAN+U (U = 1 eV on V), from the harmonic vibrations at Γ and the Born charges, with those charges from Berry phases, and with the electronic permittivity in HSE06", "program": "dft", "known_error": "In our tests of r²SCAN on 200 measured infrared and Raman lines of 41 crystals, half of the frequencies were within 1.6% and nine in ten within 7%, soft ones worst, but no intensity was compared with a measurement; none of those tests was on a magnet."}, "notes": ["In our tests HSE06's electronic permittivity was 5% below the measured one in MnO, and 7 to 25% below PBEsol+U's in four oxides.", "By symmetry, the optical modes are 33A, seen in both Raman and infrared spectra.", "Only a few kinds of bond are examined in naming a mode's motion, so it may also stretch others.", "The lines are at their harmonic, transverse frequencies. Stability away from Γ wasn't calculated. Intensities are areas, averaged over directions and for a mole of the formula as it's written. A relative one has the largest as 100. Only the main shares of the kinetic energy are given.", "The remaining notes are on the crystal's structure and ground state.", "r²SCAN+U can choose the wrong magnetic order, or give one to a crystal that really has none.", "A U can give moments to a compound with one d electron that really has none, as it does the metal SrVO₃, and VO₂, whose ions really pair."], "caution": "The crystal's structure or ground state is in some doubt; see the notes after the results.", "structure": {"cell": {"a": 3.83, "b": 6.372, "c": 6.669, "alpha": 73.95, "beta": 89.73, "gamma": 72.76}, "sites": [["In", "1a", 0, 0, 0], ["V", "1a", 0.6109, 0.7723, 0.4014], ["V", "1a", 0.6499, 0.596, 0.9682], ["V", "1a", 0.9169, 0.167, 0.4214], ["O", "1a", 0.0674, 0.8628, 0.3628], ["O", "1a", 0.1934, 0.6276, 0.997], ["O", "1a", 0.4476, 0.1055, 0.3828], ["O", "1a", 0.565, 0.8722, 0.0656], ["O", "1a", 0.6637, 0.6689, 0.7095], ["O", "1a", 0.7458, 0.5009, 0.3748], ["O", "1a", 0.8506, 0.304, 0.0768], ["O", "1a", 0.9428, 0.1143, 0.6791]], "relaxed_in": "r²SCAN+U (U = 1 eV on V)", "starting_structure": "a calculated one from the Alexandria database"}, "values": {"infrared_active_lines": 33, "strongest_line_cm-1": 415, "its_intensity_km_per_mol": 2208, "total_intensity_km_per_mol": 14381, "highest_polar_longitudinal_frequency_cm-1": 1025, "lines": [{"frequency_cm-1": 111, "symmetry": "A", "relative_intensity": 0, "raman_active": true, "kinetic_energy": "V 42%, In 33%, O 25%"}, {"frequency_cm-1": 123, "symmetry": "A", "relative_intensity": 1, "raman_active": true, "kinetic_energy": "V 38%, In 37%, O 25%"}, {"frequency_cm-1": 135, "symmetry": "A", "relative_intensity": 3, "raman_active": true, "kinetic_energy": "V 43%, In 35%, O 22%"}, {"frequency_cm-1": 166, "symmetry": "A", "relative_intensity": 0, "raman_active": true, "kinetic_energy": "O 88%"}, {"frequency_cm-1": 174, "symmetry": "A", "relative_intensity": 0, "raman_active": true, "kinetic_energy": "V 40%, O 32%, In 27%"}, {"frequency_cm-1": 188, "symmetry": "A", "relative_intensity": 8, "raman_active": true, "kinetic_energy": "O 92%"}, {"frequency_cm-1": 212, "symmetry": "A", "relative_intensity": 4, "raman_active": true, "kinetic_energy": "V 74%, O 25%"}, {"frequency_cm-1": 217, "symmetry": "A", "relative_intensity": 20, "raman_active": true, "kinetic_energy": "O 58%, V 35%"}, {"frequency_cm-1": 224, "symmetry": "A", "relative_intensity": 20, "raman_active": true, "kinetic_energy": "O 52%, V 43%"}, {"frequency_cm-1": 247, "symmetry": "A", "relative_intensity": 4, "raman_active": true, "kinetic_energy": "O 64%, V 19%, In 17%"}, {"frequency_cm-1": 256, "symmetry": "A", "relative_intensity": 17, "raman_active": true, "kinetic_energy": "O 80%, V 17%"}, {"frequency_cm-1": 294, "symmetry": "A", "relative_intensity": 4, "raman_active": true, "kinetic_energy": "O 79%"}, {"frequency_cm-1": 296, "symmetry": "A", "relative_intensity": 5, "raman_active": true, "kinetic_energy": "O 80%, V 20%"}, {"frequency_cm-1": 316, "symmetry": "A", "relative_intensity": 25, "raman_active": true, "kinetic_energy": "O 92%"}, {"frequency_cm-1": 332, "symmetry": "A", "relative_intensity": 6, "raman_active": true, "kinetic_energy": "O 64%, V 28%"}, {"frequency_cm-1": 339, "symmetry": "A", "relative_intensity": 11, "raman_active": true, "kinetic_energy": "O 70%, V 26%"}, {"frequency_cm-1": 355, "symmetry": "A", "relative_intensity": 2, "raman_active": true, "kinetic_energy": "V 54%, O 45%"}, {"frequency_cm-1": 367, "symmetry": "A", "relative_intensity": 7, "raman_active": true, "kinetic_energy": "O 77%, V 19%"}, {"frequency_cm-1": 408, "symmetry": "A", "relative_intensity": 34, "raman_active": true, "kinetic_energy": "O 64%, V 34%"}, {"frequency_cm-1": 415, "symmetry": "A", "relative_intensity": 100, "raman_active": true, "kinetic_energy": "O 83%, V 17%", "motion": "stretches V–O"}, {"frequency_cm-1": 421, "symmetry": "A", "relative_intensity": 6, "raman_active": true, "kinetic_energy": "O 65%, V 29%"}, {"frequency_cm-1": 455, "symmetry": "A", "relative_intensity": 17, "raman_active": true, "kinetic_energy": "O 77%, V 21%"}, {"frequency_cm-1": 465, "symmetry": "A", "relative_intensity": 47, "raman_active": true, "kinetic_energy": "O 79%, V 21%"}, {"frequency_cm-1": 479, "symmetry": "A", "relative_intensity": 7, "raman_active": true, "kinetic_energy": "O 89%"}, {"frequency_cm-1": 509, "symmetry": "A", "relative_intensity": 6, "raman_active": true, "kinetic_energy": "O 83%, V 17%"}, {"frequency_cm-1": 522, "symmetry": "A", "relative_intensity": 34, "raman_active": true, "kinetic_energy": "O 80%, V 19%", "motion": "stretches V–O"}, {"frequency_cm-1": 608, "symmetry": "A", "relative_intensity": 48, "raman_active": true, "kinetic_energy": "O 93%", "motion": "stretches V–O"}, {"frequency_cm-1": 631, "symmetry": "A", "relative_intensity": 44, "raman_active": true, "kinetic_energy": "O 91%", "motion": "stretches V–O"}, {"frequency_cm-1": 719, "symmetry": "A", "relative_intensity": 20, "raman_active": true, "kinetic_energy": "O 90%", "motion": "stretches V–O"}, {"frequency_cm-1": 731, "symmetry": "A", "relative_intensity": 8, "raman_active": true, "kinetic_energy": "O 87%", "motion": "stretches V–O"}, {"frequency_cm-1": 818, "symmetry": "A", "relative_intensity": 68, "raman_active": true, "kinetic_energy": "O 81%, V 19%", "motion": "stretches V–O"}, {"frequency_cm-1": 877, "symmetry": "A", "relative_intensity": 21, "raman_active": true, "kinetic_energy": "O 84%, V 16%", "motion": "stretches V–O"}, {"frequency_cm-1": 952, "symmetry": "A", "relative_intensity": 52, "raman_active": true, "kinetic_energy": "O 84%, V 16%", "motion": "stretches V–O"}]}, "ground_state": {"method": "r²SCAN+U", "program": "dft", "energy_above_hull_meV_per_atom": 88, "magnetic_order": "ferromagnetic", "kind_of_order_is_decided_in_this_method": false}, "notes_on_the_results": {"notes": ["The Born charges, as means over directions and each element's atoms, are 3.75 for In, 4.70 for V and −2.23 for O. A line's dipole needn't follow from the mean Born charges, since their principal values run from 3.65 to 6.66 for V and from −5.09 to −0.52 for O.", "The remaining notes are on the crystal's structure and ground state.", "The crystal's relaxation began in space group Cm with 12 atoms in the primitive cell, and didn't keep that symmetry."]}, "run_times": {"this_property": ["r²SCAN+U finite-difference Γ-point phonons with their ground state (12 atoms, 160 k-points, spin-polarised): 15 min on 16 vCPUs (Intel Xeon 6975P-C).", "r²SCAN+U single point with Berry-phase polarisation, 41 runs (12 atoms, 360 k-points, spin-polarised): 62 s to 4.6 min each on 4 vCPUs, summing to 1.7 h.", "r²SCAN+U single point with Berry-phase polarisation, 29 runs (12 atoms, 360 k-points, spin-polarised): 25 to 68 s each on 16 vCPUs, summing to 18 min.", "r²SCAN+U single point with Berry-phase polarisation, 3 runs (12 atoms, 360 k-points, spin-polarised): 5 s each on one H100 GPU, summing to 14 s.", "HSE06 single point (12 atoms, 72 k-points, spin-polarised): 7.2 min on 16 vCPUs (Intel Xeon).", "HSE06 DFPT permittivity and Born charges with their ground state (12 atoms, 72 k-points, further k-points of its own for the field's response, spin-polarised): 4.9 min on 32 vCPUs (AMD EPYC).", "Together these used 20 vCPU-hours and 14 s of an H100."]}}